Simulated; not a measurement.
{"formula": "TaPd3", "space_group": "I4/mmm", "property": "core-level shift in X-ray photoemission", "of": {"line": "Pd 3d", "reference": "palladium, in space group 225"}, "method": {"name": "r²SCAN without spin–orbit coupling, with a core electron lifted to the Fermi level on one atom in a supercell of 32 atoms, and the valence electrons relaxed (ΔSCF). Our own script subtracts the reference crystal's result", "program": "VASP 6.6.1", "known_error": "In our tests on 43 lines of metals it missed the measured shifts by 0.3 eV on average, and Pd's and Pt's in intermetallics were about 0.6 too high."}, "notes": ["The sites of Pd are numbered as the structure lists them, and a value without a site is the mean over its atoms.", "A positive shift is a higher binding energy than the reference's. The initial-state part is from the level's depth in the ground state, and the screening part is positive where the hole is screened less well than in the reference. Satellites, vibrations and surfaces are left out.", "The level's depth is from the crystal's own cell, and the screening part from two runs of the supercell with the same settings, with the hole and without. There the hole's atom is a species of its own, and the others may have softer PAW files.", "The reference was calculated at its measured structure."], "values": {"binding_energy_from_the_fermi_level_eV": 336.62, "binding_energy_shift_eV": 1.54, "initial_state_part_eV": 0.97, "screening_part_eV": 0.56, "binding_energy_from_the_fermi_level_by_site_eV": {"Pd1": 336.54, "Pd2": 336.65}, "binding_energy_shift_by_site_eV": {"Pd1": 1.46, "Pd2": 1.57}, "initial_state_part_by_site_eV": {"Pd1": 0.91, "Pd2": 1.0}, "screening_part_by_site_eV": {"Pd1": 0.55, "Pd2": 0.57}, "counted_from": "the Fermi level", "reference_counted_from": "the Fermi level"}, "structure": {"cell": {"a": 3.894, "c": 8.007}, "sites": [["Ta", "2a", 0, 0, 0], ["Pd", "2b", 0, 0, 0.5], ["Pd", "4d", 0, 0.5, 0.25]], "relaxed_in": "r²SCAN", "starting_structure": "a measured one from the Crystallography Open Database"}, "ground_state": {"method": "r²SCAN", "program": "our DFT code", "energy_above_hull_meV_per_atom": 0, "magnetic_order": "none"}, "run_times": {"this_property": ["VASP, r²SCAN ground state with its core levels, 2 runs: 15 s (1 atom, 24×24×24 k-mesh) and 81 s (4 atoms, 3,456 k-points) on 16 vCPUs (AMD EPYC).", "VASP, r²SCAN ΔSCF core-level binding energy from a ground state and a core-hole run, 3 runs: from 4.8 min to 6.0 min (both of those: 32 atoms, 75 k-points) on 16 vCPUs (AMD EPYC), summing to 16 min.", "Together these used 4.6 vCPU-hours.", "Its runs, timed or not, include those on its reference."]}}